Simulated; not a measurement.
{"material": "amorphous SiO₂/largely crystalline HfO₂ with an oxide layer of 75% Eu and 25% U", "family": "dipole layers between amorphous silica and largely crystalline hafnia", "design": {"dopant": "Eu", "codopant": "U", "share": 25}, "added_cations_1e14_per_cm2": {"Eu": 5.44, "U": 1.81}, "method": "Learned potentials made this structure. NEP89 quenched the two films, and PET-MAD relaxed them, and then, with every mass set to 25 u, melted the middle of the stack at 5000 K, held it at 3200 K for 4.5 ps, cooled it to 1400 K in 9 ps and then to 100 K, and relaxed it. r²SCAN in VASP at 420 eV (PAW, Γ point, dipole correction) then relaxed it for up to 12 steps, towards 0.12 eV/Å. Atoms tagged 0 stayed where the potentials put them, and those tagged 2 moved as one body. A threshold shift is the vacuum step of a blank, which is the same stack with a layer of HfO₂, less this stack's. The learned potential is poor for open 4f shells, so it melted Y in place of Eu, and only the DFT relaxation tells the two apart. There Eu is trivalent, with its 4f electrons held in the core, so their levels are left out of the gap. Our DFT code has no PAW file of Eu, Gd or Yb with 4f in the core, so VASP calculated these cells. The undoped ones are our DFT code's.", "check_against_measurements": "This method missed its check: for six elements, differences between mean shifts were 0.32 V off, where 0.25 was allowed and predicting no change gives 0.44. That supports a large change's direction, and not its size. The other quantities are unchecked. No measured shift was compared for Eu. No measured shift was compared for U.", "limits": "There is no silicon channel, gate metal or fixed charge, and the layer was put at the interface by hand. The potentials have no explicit long-range electrostatics. PET-MAD's energies favour large dipoles more than r²SCAN's do, so it probably exaggerates differences between layers. The slab's free faces can set its gap. The melt's height is fixed by an assumed volume for each oxide, which the added thickness mostly repeats.", "note": "This is one small glass. Its step scatters from glass to glass by 0.6 to 1.2 V, depending on the layer, so only the mean of many is a prediction. A state's shares are of its weight inside VASP's PAW spheres, and another division would give other shares.", "zero_of_the_shifts": "The blank only adds HfO₂ to HfO₂, which should shift nothing, yet its vacuum step lies 0.26 ± 0.05 V from that of the stack with no layer, for an unknown cause. So the zero of these shifts is unsure by about that much, and those from the blank were mostly more negative than the measured ones.", "threshold_shift_of_all_cells_V": {"mean": -0.337, "standard_error": 0.071, "cells": 123, "mean_from_the_stack_with_no_layer": -0.099}, "r2SCAN": {"vacuum_step_hafnia_less_silica_eV": -1.614, "slab_gap_eV": 2.019, "highest_filled_state_shares": {"O": 0.88, "Si": 0.01, "Hf": 0.03, "Eu": 0.08, "U": 0.01}, "lowest_empty_state_shares": {"O": 0.02, "Si": 0.0, "Hf": 0.0, "Eu": 0.0, "U": 0.97}, "threshold_shift_V": -0.076, "largest_force_left_eV_per_angstrom": 0.468, "dopants": {"Eu": {"effective_coordination_number": 5.47, "oxygen_bond_angstrom": 2.315, "share_of_its_oxygens_on_Si": 0.38, "share_of_its_oxygens_on_Hf": 0.52}, "U": {"effective_coordination_number": 4.87, "oxygen_bond_angstrom": 2.041, "share_of_its_oxygens_on_Si": 0.18, "share_of_its_oxygens_on_Hf": 0.45}}, "Si_O_Si_bridges": 41, "oxygens_on_one_Si": 14, "O_O_bonds": 0}, "structure_from_the_learned_potentials": {"cell_angstrom": [10.5, 10.5, 30.0], "elements": "O O O O O O O O O Si O O Si Si O Si Si Si O O O O O O O Si O O O O O Si O O O O O O O O O O Si Si Si O Si O O O Si O O O Si Si O O Si Si Si O Si O Si Si O O Si O Si Si O Hf O O O O O O O Hf Hf O O O Hf Hf O Hf O O O Hf Hf O Hf O O O Hf O O O O O O Hf O O O O Hf O O Hf O Hf Hf O O O O Hf O Hf O O O O O Hf O Hf Hf O Hf Hf O Hf O Hf O O O O O O O Eu Eu O O O O O O U O U O O O Eu Eu Eu Eu", "tags": "10010001001010111010110111011000110111100011001000000010111011111011000022212112122111212112221111111212121121222111112212211211122222122122212211111111111111111111111", "positions_angstrom": [[3.536, 3.008, 12.912], [7.977, 2.748, 7.081], [0.426, 9.484, 7.664], [9.736, 2.632, 15.435], [2.584, 2.646, 5.954], [4.185, 0.449, 6.415], [9.515, 9.741, 5.477], [1.689, 5.553, 10.144], [2.039, 4.202, 7.98], [7.746, 1.691, 8.277], [1.593, 10.024, 9.998], [6.371, 1.012, 7.82], [2.384, 0.884, 9.702], [0.568, 9.525, 6.037], [5.457, 7.153, 13.061], [5.199, 4.674, 9.77], [1.255, 6.209, 11.577], [9.56, 9.828, 8.451], [6.251, 0.315, 10.445], [1.297, 8.131, 5.54], [8.45, 6.279, 10.279], [3.926, 0.495, 9.898], [8.597, 4.931, 5.84], [1.009, 7.762, 11.131], [7.545, 2.295, 9.765], [2.33, 2.062, 12.473], [0.085, 3.268, 6.452], [8.765, 7.855, 12.354], [5.356, 5.324, 11.234], [8.351, 9.051, 7.696], [9.152, 0.88, 8.281], [5.559, 10.349, 7.073], [0.353, 8.054, 14.123], [10.267, 5.657, 12.051], [2.138, 6.81, 7.715], [2.016, 1.994, 10.832], [9.632, 9.401, 10.014], [7.606, 5.499, 12.608], [8.679, 7.162, 14.902], [9.245, 4.48, 8.424], [2.243, 1.184, 8.106], [7.773, 6.522, 7.791], [8.801, 6.29, 11.848], [4.826, 8.612, 12.577], [9.147, 3.828, 6.915], [1.614, 5.299, 5.657], [5.991, 5.638, 12.684], [8.038, 7.598, 5.454], [1.598, 0.23, 5.704], [6.657, 4.666, 9.05], [1.607, 3.85, 6.462], [4.051, 5.562, 8.974], [10.165, 6.702, 6.82], [6.602, 9.758, 5.933], [6.135, 2.031, 10.57], [1.216, 6.734, 6.38], [8.761, 9.756, 14.149], [3.396, 8.523, 13.341], [5.033, 9.844, 9.86], [2.69, 1.112, 6.537], [9.262, 8.229, 13.881], [2.307, 5.985, 12.74], [0.514, 9.264, 10.913], [4.781, 8.65, 10.921], [0.736, 2.155, 14.859], [8.066, 5.465, 8.971], [4.988, 3.036, 9.96], [0.936, 2.49, 13.274], [8.619, 6.443, 6.418], [5.19, 9.317, 8.305], [2.451, 5.576, 8.728], [8.099, 9.102, 6.084], [5.511, 3.927, 22.729], [4.042, 7.428, 24.116], [2.746, 2.181, 24.491], [1.776, 3.565, 18.555], [5.188, 9.177, 24.542], [5.503, 7.994, 17.288], [6.953, 5.666, 16.605], [8.041, 3.929, 22.539], [4.189, 4.31, 18.752], [6.628, 5.677, 23.019], [1.377, 2.18, 23.016], [6.824, 4.257, 18.74], [9.166, 8.937, 19.865], [1.86, 2.786, 15.796], [1.379, 9.179, 23.014], [3.035, 3.955, 16.905], [10.44, 2.177, 24.543], [2.876, 0.5, 20.439], [9.792, 6.047, 17.153], [2.747, 9.182, 24.488], [2.745, 5.683, 24.49], [4.042, 0.427, 24.119], [8.043, 4.125, 20.386], [1.756, 0.497, 18.795], [2.876, 3.836, 20.257], [0.363, 9.977, 12.335], [4.082, 2.054, 20.105], [1.496, 7.843, 18.632], [8.282, 7.218, 20.522], [2.792, 7.429, 22.531], [6.847, 5.684, 20.993], [5.186, 5.677, 24.541], [7.526, 9.895, 16.61], [7.996, 5.68, 24.495], [9.385, 5.644, 20.419], [7.916, 0.293, 20.407], [0.261, 3.93, 22.729], [4.158, 5.596, 16.485], [0.262, 7.43, 22.728], [10.44, 9.179, 24.542], [9.292, 7.429, 24.121], [6.821, 9.06, 20.934], [9.808, 0.842, 20.134], [5.479, 5.881, 17.985], [9.351, 3.424, 18.915], [1.677, 9.647, 13.874], [4.04, 3.926, 24.119], [8.042, 0.429, 22.537], [7.156, 2.191, 20.779], [7.998, 2.181, 24.496], [8.043, 7.428, 22.537], [5.646, 8.778, 19.102], [2.072, 5.666, 20.771], [6.629, 2.179, 23.021], [4.458, 6.988, 19.514], [10.044, 8.7, 17.086], [6.438, 0.204, 18.973], [2.791, 0.429, 22.533], [5.514, 0.429, 22.729], [9.294, 0.428, 24.12], [0.263, 0.429, 22.725], [1.377, 5.68, 23.015], [2.685, 7.546, 20.253], [5.188, 2.178, 24.546], [6.63, 9.178, 23.019], [0.32, 2.109, 18.966], [5.516, 7.428, 22.728], [9.292, 3.928, 24.123], [7.997, 9.181, 24.494], [0.278, 9.532, 18.866], [2.789, 3.929, 22.535], [10.439, 5.679, 24.544], [0.704, 0.515, 15.022], [6.357, 2.195, 12.146], [7.248, 1.412, 14.476], [5.369, 4.801, 13.901], [4.576, 2.729, 16.474], [3.5, 6.436, 14.436], [5.692, 2.341, 18.437], [3.957, 9.395, 20.034], [1.538, 2.273, 20.831], [9.975, 0.757, 17.617], [7.516, 2.199, 17.055], [1.754, 5.524, 15.851], [5.767, 9.775, 13.104], [0.72, 7.155, 16.404], [1.489, 9.24, 20.858], [8.584, 0.82, 15.952], [2.23, 8.204, 15.687], [7.148, 7.262, 18.898], [2.76, 0.588, 13.028], [5.209, 2.644, 14.142], [8.454, 4.203, 16.998], [7.767, 7.686, 16.734], [7.508, 0.254, 12.621]]}, "structure_after_r2SCAN": {"cell_angstrom": [10.5, 10.5, 30.0], "elements": "O O O O O O O O O Si O O Si Si O Si Si Si O O O O O O O Si O O O O O Si O O O O O O O O O O Si Si Si O Si O O O Si O O O Si Si O O Si Si Si O Si O Si Si O O Si O Si Si O Hf O O O O O O O Hf Hf O O O Hf Hf O Hf O O O Hf Hf O Hf O O O Hf O O O O O O Hf O O O O Hf O O Hf O Hf Hf O O O O Hf O Hf O O O O O Hf O Hf Hf O Hf Hf O Hf O Hf O O O O O O O Eu Eu O O O O O O U O U O O O Eu Eu Eu Eu", "tags": "10010001001010111010110111011000110111100011001000000010111011111011000022212112122111212112221111111212121121222111112212211211122222122122212211111111111111111111111", "positions_angstrom": [[3.491, 3.059, 12.801], [7.977, 2.748, 7.081], [0.426, 9.484, 7.664], [9.7, 2.695, 15.359], [2.584, 2.646, 5.954], [4.185, 0.449, 6.415], [9.515, 9.741, 5.477], [1.669, 5.571, 10.131], [2.039, 4.202, 7.98], [7.746, 1.691, 8.277], [1.561, 10.035, 10.006], [6.371, 1.012, 7.82], [2.37, 0.88, 9.692], [0.568, 9.525, 6.037], [5.425, 7.131, 13.017], [5.192, 4.654, 9.749], [1.229, 6.22, 11.56], [9.56, 9.828, 8.451], [6.247, 0.292, 10.398], [1.297, 8.131, 5.54], [8.432, 6.29, 10.275], [3.906, 0.478, 9.931], [8.597, 4.931, 5.84], [0.971, 7.775, 11.133], [7.541, 2.281, 9.77], [2.278, 2.11, 12.404], [0.085, 3.268, 6.452], [8.732, 7.833, 12.356], [5.341, 5.263, 11.231], [8.351, 9.051, 7.696], [9.152, 0.88, 8.281], [5.559, 10.349, 7.073], [0.366, 8.071, 14.07], [10.246, 5.652, 12.033], [2.138, 6.81, 7.715], [1.979, 2.018, 10.775], [9.599, 9.41, 10.022], [7.583, 5.484, 12.605], [8.79, 7.046, 14.908], [9.245, 4.48, 8.424], [2.243, 1.184, 8.106], [7.773, 6.522, 7.791], [8.775, 6.269, 11.84], [4.835, 8.612, 12.55], [9.147, 3.828, 6.915], [1.614, 5.299, 5.657], [5.962, 5.602, 12.674], [8.038, 7.598, 5.454], [1.598, 0.23, 5.704], [6.657, 4.666, 9.05], [1.607, 3.85, 6.462], [4.051, 5.562, 8.974], [10.165, 6.702, 6.82], [6.602, 9.758, 5.933], [6.108, 2.012, 10.533], [1.216, 6.734, 6.38], [8.699, 9.654, 14.203], [3.397, 8.594, 13.309], [5.015, 9.831, 9.85], [2.69, 1.112, 6.537], [9.265, 8.169, 13.874], [2.276, 6.002, 12.727], [0.481, 9.278, 10.921], [4.769, 8.631, 10.902], [0.677, 2.214, 14.756], [8.066, 5.465, 8.971], [4.972, 3.01, 9.894], [0.874, 2.544, 13.172], [8.619, 6.443, 6.418], [5.19, 9.317, 8.305], [2.451, 5.576, 8.728], [8.099, 9.102, 6.084], [5.317, 3.869, 22.606], [3.847, 7.37, 23.994], [2.552, 2.123, 24.369], [1.642, 3.48, 18.468], [4.994, 9.119, 24.419], [5.336, 8.014, 17.192], [6.802, 5.706, 16.515], [7.847, 3.871, 22.416], [4.055, 4.284, 18.73], [6.434, 5.619, 22.897], [1.183, 2.122, 22.894], [6.712, 4.251, 18.63], [8.934, 8.872, 19.678], [1.832, 2.863, 15.636], [1.184, 9.121, 22.892], [2.93, 3.932, 16.873], [10.245, 2.119, 24.42], [2.707, 0.453, 20.348], [9.683, 6.128, 17.207], [2.552, 9.124, 24.366], [2.551, 5.625, 24.368], [3.847, 0.369, 23.996], [7.885, 4.083, 20.286], [1.585, 0.461, 18.721], [2.71, 3.784, 20.171], [0.3, 9.998, 12.341], [3.891, 2.009, 20.068], [1.327, 7.83, 18.53], [8.073, 7.174, 20.422], [2.597, 7.371, 22.409], [6.66, 5.631, 20.877], [4.992, 5.619, 24.419], [7.399, 10.001, 16.578], [7.802, 5.622, 24.373], [9.193, 5.62, 20.348], [7.737, 0.216, 20.305], [0.067, 3.872, 22.607], [4.074, 5.529, 16.456], [0.068, 7.372, 22.606], [10.246, 9.121, 24.419], [9.098, 7.371, 23.999], [6.638, 8.994, 20.832], [9.635, 0.742, 20.023], [5.373, 5.835, 17.949], [9.21, 3.38, 18.866], [1.664, 9.681, 13.873], [3.846, 3.869, 23.997], [7.847, 0.371, 22.415], [6.998, 2.136, 20.648], [7.803, 2.123, 24.374], [7.849, 7.37, 22.415], [5.431, 8.726, 19.019], [1.898, 5.617, 20.651], [6.434, 2.121, 22.899], [4.25, 6.958, 19.385], [9.965, 8.787, 16.957], [6.266, 0.118, 18.903], [2.597, 0.371, 22.41], [5.319, 0.371, 22.607], [9.1, 0.37, 23.998], [0.068, 0.371, 22.603], [1.182, 5.623, 22.893], [2.497, 7.498, 20.151], [4.994, 2.12, 24.424], [6.435, 9.121, 22.896], [0.167, 2.08, 18.92], [5.321, 7.37, 22.606], [9.097, 3.87, 24.001], [7.803, 9.123, 24.372], [0.102, 9.529, 18.81], [2.594, 3.871, 22.412], [10.244, 5.621, 24.422], [0.642, 0.576, 14.946], [6.311, 2.148, 12.109], [7.344, 1.405, 14.35], [5.355, 4.771, 13.899], [4.436, 2.69, 16.446], [3.468, 6.493, 14.448], [5.579, 2.275, 18.366], [3.762, 9.339, 19.981], [1.344, 2.221, 20.741], [9.85, 0.781, 17.542], [7.405, 2.194, 16.897], [1.644, 5.576, 15.911], [5.825, 9.739, 13.068], [0.614, 7.203, 16.375], [1.283, 9.186, 20.748], [8.554, 0.83, 15.855], [2.168, 8.273, 15.661], [6.924, 7.211, 18.812], [2.7, 0.646, 13.013], [5.131, 2.571, 14.104], [8.373, 4.249, 16.855], [7.638, 7.757, 16.657], [7.614, 0.195, 12.481]]}, "run_times": ["melt and quench of 2 cells with the learned potential PET-MAD, 64 runs (167 atoms): 3,577 to 6,317 s each on 4 vCPUs (AMD EPYC, Intel Xeon).", "r²SCAN relaxation in VASP, 128 runs (167 atoms): 1,064 to 16,756 s each on 16 vCPUs (AMD EPYC, Intel Xeon).", "HSE06 single point in VASP, 4 runs (167 atoms): 1,799 to 2,546 s each on 16 vCPUs (AMD EPYC)."]}